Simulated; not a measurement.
{"formula": "LaFe12B6", "space_group": "R-3m", "property": "relaxed structure and formation energy", "method": {"name": "r²SCAN", "program": "dft", "known_error": "On magnetic metals in our tests, it missed measured formation enthalpies by 0.08 eV per atom and volumes by 2% on average. Its competing phases and elements may have used one too. Put on one zero, their energies agreed within 0.13 meV per atom in nine of ten, but about one magnetic run in fifty ended in another state."}, "notes": ["A learned potential took the relaxation's first steps, and DFT finished it. No distortion of lower symmetry was looked for, except any that an order of spins or orbitals brings, so the crystal may be unstable against one.", "The hull is built from a list of measured and predicted phases of these elements, in the same method. Most of those were relaxed by a learned potential and then loosely by DFT, which in a few left the potential's cell as it was.", "In our tests the cohesive energies of 22 transition metals missed by 0.4 eV per atom on average, and a compound carries its elements' errors in proportion.", "The states at the Fermi level are averaged over about 0.1 eV.", "A label such as Fe1 counts that element's sites, in the structure's order.", "Our list of phases has no other structure of this formula, so none was compared.", "r²SCAN puts the magnetic metals Cr, Fe and Co too low in energy beside many of their compounds, so one that has been made can seem unstable, most of all where that element is among its competing phases. In our tests, the formation energies of CoSb, Co₂P, Zr₂Co, HfCo₂, FeGe, FeSi and Cr₃Si lay about 0.1 to 0.2 eV per atom above measured ones, but those of Pt's alloys with Cr or Fe (CrPt₃, FePt, FePt₃ and Fe₃Pt) lay about as far below.", "r²SCAN can give a metal moments that are too large, or that the real one lacks, and can choose the wrong order."], "structure": {"cell": {"a": 9.696, "c": 7.5}, "sites": [["La", "3a", 0, 0, 0], ["Fe", "18g", 0.3719, 0, 0.5], ["Fe", "18h", 0.0898, 0.9102, 0.3658], ["B", "18h", 0.1517, 0.8483, 0.6163]], "relaxed_in": "r²SCAN", "before_relaxation": {"source": "a calculated one from the Materials Project", "space_group": "R-3m", "cell": {"a": 9.593, "c": 7.496}, "sites": [["La", "3a", 0, 0, 0], ["Fe", "18g", 0.3669, 0, 0.5], ["Fe", "18h", 0.0901, 0.9099, 0.3691], ["B", "18h", 0.1502, 0.8498, 0.6216]]}}, "values": {"formation_energy_eV_per_atom": -0.163, "energy_above_hull_meV_per_atom": 78, "cohesive_energy_eV_per_atom": 5.27, "band_gap_eV": 0.0, "states_at_fermi_level_per_eV_per_atom": 0.61, "unenhanced_sommerfeld_coefficient_mJ_per_K2_per_mol_of_atoms": 1.44, "density_g_per_cm3": 7.13, "volume_Å3_per_atom": 10.71, "magnetic_order": "ferromagnetic", "kind_of_order_is_decided_in_this_method": true, "net_moment_μB_per_formula_unit": 25.76, "dimensions_of_bonding": 3, "is_polar": false, "nearest_neighbours_Å": {"Fe–B": 2.06, "La–B": 3.07}, "neighbours": {"La": "6 B at 3.07 Å and 18 Fe (6 at 3.13 and 12 at 3.31 Å)", "Fe1": "4 B (2 at 2.06 and 2 at 2.08 Å), 7 Fe at 2.48 to 2.62 Å and 2 La at 3.31 Å", "Fe2": "3 B (1 at 2.15 and 2 at 2.22 Å), 9 Fe at 2.52 to 2.63 Å and 1 La at 3.13 Å [1 more B at 2.82 Å]", "B": "7 Fe at 2.06 to 2.22 Å and 1 La at 3.07 Å [BFe₇La square antiprism]"}, "lowest_mixture_of_other_formulas": [{"formula": "Fe", "share_of_atoms": 0.421}, {"formula": "Fe2B", "space_group": "I4/mcm", "share_of_atoms": 0.316, "formation_energy_eV_per_atom": -0.243, "structure_is_from": "the Materials Project"}, {"formula": "LaB4", "space_group": "P4/mbm", "share_of_atoms": 0.263, "formation_energy_eV_per_atom": -0.623, "structure_is_from": "the Materials Project"}], "energy_above_that_mixture_meV_per_atom": 78}, "measured": ["The measured magnetic order is antiferromagnetic, in an amplitude-modulated pattern, by neutron diffraction, at low temperature (quoted by Vallet-Simond et al., Journal of Applied Physics, 2024).", "The measured Néel temperature is 36 K (quoted by Vallet-Simond et al., Journal of Applied Physics, 2024).", "A real order can be non-collinear, or repeat over a longer distance than any of the few arrangements that are calculated."], "notes_on_the_results": {"notes": ["The formation energy is relative to double hcp La, ferromagnetic bcc Fe and α-rhombohedral B.", "The relaxed crystal is itself among the listed phases, one from the Materials Project, and the Materials Project or the COD lists a sample in its space group."]}, "run_times": {"relaxation_and_ground_state": ["r²SCAN single point, 2 runs (19 atoms): 11 s (208 k-points, light settings) and 17 s (54 k-points, spin-polarised) on 4 vCPUs (AMD EPYC).", "r²SCAN single point, 20 runs (spin-polarised): from 6 s (19 atoms, 208 k-points, light settings) to 4.0 min (76 atoms, 128 k-points) on 16 vCPUs (AMD EPYC), summing to 9.9 min.", "r²SCAN relaxation, 5 runs (spin-polarised): from 19 s (19 atoms, 6×6×6 k-mesh, 7 steps) to 3.8 min (76 atoms, 50 k-points, 11 steps) on 16 vCPUs (AMD EPYC), summing to 7.3 min.", "r²SCAN single point with band energies (19 atoms, 448 k-points, bands at 164 k-points, spin-polarised): 33 s on 16 vCPUs (AMD EPYC).", "Together these used 4.8 vCPU-hours."]}}